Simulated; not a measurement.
{"conductor": "Ta (bcc)", "boundary": "Σ55 (756)[11-2] symmetric tilt boundary", "disorientation_deg": 57.6, "series": ["The resistance of grain boundaries in Ta (bcc): symmetric tilt about [11-2]", "The resistance of the Σ55 (756)[11-2] symmetric tilt boundary in cubic conductors"], "method": "Landauer transmission at zero bias between two semi-infinite perfect crystals, from plane-wave PAW DFT in our DFT code, in r²SCAN, PBEsol, LAK (the meta-GGA of Lebeda, Aschebrock and Kümmel) and PBEsol+SOC (with spin–orbit coupling), all on one structure. The junction's potential comes from a slab of 158 atoms, with about 15 Å or more of each crystal, k-points that span 38 Å or more, a Gaussian smearing of 0.1 eV and no search for lower electronic states. Each crystal's potential comes from a bulk run of its own. The plane waves fade out smoothly around 330 eV in r²SCAN, 300 eV in PBEsol, 570 eV in LAK and 300 eV in PBEsol+SOC. The conductance per area, G, is averaged over the electrons' energies at 300 K, with the atoms at rest, and is summed over 227 inequivalent k-points in r²SCAN, which the program refined. With G₁ and G₂ the perfect crystals' ballistic conductances, the specific resistance is 1/G − (1/G₁ + 1/G₂)/2, a formula that takes the arriving electrons' directions to be randomised. 1 fΩ m² is 10⁻¹⁵ Ω m². In r²SCAN, PBEsol, LAK and PBEsol+SOC we left out the program's second self-consistent run, at 300 K and on refined k-points.", "structure_found_by": "The clean boundary is flat, ordered and at 0 K. 3,656 trials on interatomic potentials, ranked by the learned potential PET-MAD, proposed its forms. r²SCAN relaxed the best in a periodic bicrystal, whose boundaries are about 13 Å apart, and this is the lowest that ended soundly, or the simplest that ties with it. It was then set between two perfect crystals at r²SCAN's lattice, which were held at the offset of that bicrystal's grains, and r²SCAN relaxed the 20 Å between them again, in a slab with about 7 Å or more of each.", "tests": "On 15 ordered grain boundaries in 11 conductors, 25 Å of each crystal in the slab changed the resistance by at most 0.5%. Relaxing a region about 10 Å thicker around each of those boundaries changed its resistance by at most 2%. As a second code, SIESTA with TBtrans repeated 200 of our smaller ordered boundaries in PBEsol, on the same structures and by the same formula. Of those, 95 had a guest, and 183 were drawn at random. It gave no result on 2 more. Our DFT code's whole resistance differed from SIESTA's by a median 1.3%, and by at most 20%.", "lab_check": "This method missed its lab check. As a share of what measured polycrystals show for each boundary crossed, which is itself uncertain by up to twofold, the median resistance of clean coincidence boundaries was about 90% in Al, 20% in Cu and 20% in Ni. Against less certain measurements it was about 50% in Au and 80% in Mo. Aluminium's coherent twin resisted 9 times as much as in its one measurement, in each of two programs. Earlier studies by this method missed too, as real boundaries in bulk metals resisted more than the calculated ones.", "results": {"r²SCAN": {"specific_resistance_fOhm_m2": 0.596, "conductance_per_fOhm_m2": 0.8493, "perfect_crystal's_ballistic_conductance_per_fOhm_m2": 1.72, "percent_of_channels_reflected": 50.6, "program's_estimate_of_the_k_sum's_error_in_the_conductance_percent": 0.7}, "PBEsol": {"specific_resistance_fOhm_m2": 0.557, "conductance_per_fOhm_m2": 0.8904, "perfect_crystal's_ballistic_conductance_per_fOhm_m2": 1.77, "percent_of_channels_reflected": 49.6, "program's_estimate_of_the_k_sum's_error_in_the_conductance_percent": 0.7}, "LAK": {"specific_resistance_fOhm_m2": 0.661, "conductance_per_fOhm_m2": 0.7857, "perfect_crystal's_ballistic_conductance_per_fOhm_m2": 1.63, "percent_of_channels_reflected": 51.9, "program's_estimate_of_the_k_sum's_error_in_the_conductance_percent": 0.7}, "PBEsol+SOC": {"specific_resistance_fOhm_m2": 0.571, "conductance_per_fOhm_m2": 0.8773, "perfect_crystal's_ballistic_conductance_per_fOhm_m2": 1.76, "percent_of_channels_reflected": 50.1, "program's_estimate_of_the_k_sum's_error_in_the_conductance_percent": 0.8}}, "range_across_methods_as_percent_of_their_mean": 17.4, "resistivity_that_one_such_boundary_across_a_line_every_10_nm_would_add_uOhm_cm": {"r²SCAN": 5.96, "PBEsol": 5.57, "LAK": 6.61, "PBEsol+SOC": 5.71}, "copper_calculated_likewise": {"boundary": "Σ5 (210)[001] symmetric tilt boundary", "specific_resistance_fOhm_m2": {"r²SCAN": 0.142, "PBEsol": 0.14, "LAK": 0.146}, "this_boundary's_over_that": {"r²SCAN": 4.2, "PBEsol": 4.0, "LAK": 4.5}}, "the_boundary": {"about": "In r²SCAN, for the clean boundary in the periodic bicrystal. A bond joins atoms within 3.99 Å. An atom is disturbed if its neighbours lie, as a root mean square, over a tenth of the shortest bond from their places in either grain.", "lattice_constants_A": [3.305, 3.305, 3.305], "energy_J_m2": 1.468, "excess_volume_A3_per_A2": 0.12, "repeat's_area_A2": 57.3, "the_boundary's_plane_is": "no mirror or glide plane", "disturbed_atoms_per_nm2": 27.9, "net_bonds_missing_per_nm2": 5.2, "shortest_distances_A": {"bicrystal": {"Ta–Ta": 2.52}, "bulk": {"Ta–Ta": 2.86}}}, "its_electrons": {"method": "r²SCAN", "percent_reflected_at_0.15_eV_below_the_Fermi_level_at_it_and_0.15_eV_above": [52, 51, 50], "least_and_most_Bader_charge_e": {"between_the_crystals": {"Ta": [-0.33, 0.23]}, "in_the_lower_crystal": {"Ta": -0.01}}}, "structure": {"repeat_in_the_plane_A": [[8.0951, 0.0, 0.0], [-1.3492, 7.0752, 0.0]], "lower_crystal": {"fills_the_heights_below_A": 3.485, "vectors_A": [[1.3492, -7.0752, 0.0], [8.0951, 0.0, 0.0], [4.0476, -2.3155, 0.3151]], "atoms_A": [["Ta", 2.175, 3.583, 6.793]]}, "atoms_between_A": [["Ta", 6.218, 5.511, 3.644], ["Ta", 2.172, 3.192, 3.948], ["Ta", 6.214, 0.879, 4.277], ["Ta", 0.815, 5.638, 4.582], ["Ta", 4.857, 3.326, 4.902], ["Ta", 0.814, 1.008, 5.224], ["Ta", 3.52, 5.77, 5.542], ["Ta", -0.537, 3.448, 5.855], ["Ta", 3.516, 1.148, 6.163], ["Ta", 6.195, 5.9, 6.507], ["Ta", 2.175, 3.576, 6.797], ["Ta", 6.206, 1.261, 7.133], ["Ta", 0.814, 6.029, 7.367], ["Ta", 4.837, 3.708, 7.758], ["Ta", 0.818, 1.38, 8.057], ["Ta", 3.535, 6.148, 8.392], ["Ta", -0.539, 3.83, 8.619], ["Ta", 3.508, 1.555, 8.991], ["Ta", 6.174, 6.273, 9.382], ["Ta", 2.199, 3.934, 9.661], ["Ta", 6.181, 1.647, 9.92], ["Ta", 0.838, 6.412, 10.059], ["Ta", 4.824, 4.073, 10.717], ["Ta", 0.815, 1.746, 10.965], ["Ta", -0.515, 4.194, 11.253], ["Ta", 3.471, 6.533, 11.236], ["Ta", 3.484, 1.948, 11.981], ["Ta", 6.029, 6.553, 12.532], ["Ta", 2.069, 4.275, 12.547], ["Ta", 6.181, 1.976, 12.58], ["Ta", 0.728, 6.736, 12.614], ["Ta", -0.738, 4.306, 13.813], ["Ta", 3.268, 6.755, 13.978], ["Ta", 0.696, 1.883, 14.011], ["Ta", 4.537, 4.197, 14.109], ["Ta", 0.487, 6.511, 15.112], ["Ta", 5.988, 1.817, 15.197], ["Ta", 1.914, 4.141, 15.422], ["Ta", 5.859, 6.395, 15.651], ["Ta", 3.22, 1.728, 15.96], ["Ta", 7.25, 3.985, 16.456], ["Ta", 3.225, 6.332, 16.704], ["Ta", 0.546, 1.553, 16.976], ["Ta", 4.53, 3.855, 17.257], ["Ta", 0.506, 6.191, 17.738], ["Ta", 5.911, 1.434, 17.94], ["Ta", 1.893, 3.729, 18.26], ["Ta", 5.886, 6.053, 18.562], ["Ta", 3.217, 1.329, 18.89], ["Ta", 7.258, 3.603, 19.212], ["Ta", 3.223, 5.938, 19.515], ["Ta", 0.523, 1.172, 19.829], ["Ta", 4.561, 3.492, 20.141], ["Ta", 0.516, 5.805, 20.48], ["Ta", 5.917, 1.048, 20.762], ["Ta", 1.876, 3.364, 21.092], ["Ta", 5.91, 5.678, 21.4], ["Ta", 3.218, 0.924, 21.735], ["Ta", 7.262, 3.232, 22.034], ["Ta", 3.22, 5.549, 22.36], ["Ta", 0.52, 0.785, 22.677], ["Ta", 4.572, 3.105, 22.997]], "upper_crystal": {"fills_the_heights_above_A": 23.146, "vectors_A": [[-1.3492, 7.0752, 0.0], [-8.0951, 0.0, 0.0], [-4.0476, 2.3155, 0.3151]], "atoms_A": [["Ta", 4.571, 3.492, 20.153]]}}, "run_times": ["r²SCAN relaxation between two leads, in our DFT code (106 atoms): 24 s on one H100.", "r²SCAN transmission in our DFT code (158 atoms): 172 s on one H100.", "PBEsol transmission in our DFT code (158 atoms): 201 s on one H100.", "LAK transmission in our DFT code (158 atoms): 225 s on one H100.", "PBEsol+SOC transmission in our DFT code (158 atoms): 1,281 s on one H100."]}